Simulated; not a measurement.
{"material": "Rh(001) on LiCl(001) (rock salt structure)", "family": "metal films on oxides and halides", "design": {"metal": "Rh(001)", "substrate": "LiCl(001)"}, "interface": "Rh(001) on LiCl(001) (rock salt structure)", "metal_structure": "fcc", "model": "A clean film on a clean face, at 0 K. It is strained to a common cell with at least six of its atoms to a layer, and never to a smaller one or a multiple of that, even where the two lattices match, so it usually meets the face at many different sites. The work of adhesion is the work to part them, or twice the metal's surface energy if that is less. The contact angle follows from it by the Young–Dupré equation.", "method": "r²SCAN+rVV10 with PAW at 450 eV, in the DFT code. The learned potential PET-MAD searched for the face's reconstruction and the film's placing, and DFT relaxed the lowest that it found, with the ceramic's lower half held and the film's outer layers rigid. There is no dipole correction. Each material's crystal and surface energy, and an insulator's band edges, were calculated once beforehand, and aren't among this design's timed runs.", "check_against_measurements": {"summary": "The work of adhesion was compared with published wetting, mostly read at second hand (Harding 1970, Ogino 1973, Li 1992, Gladkikh 2015, and others). Nearly all is of liquid drops, whose works were divided by 0.78, the median ratio of the liquids' measured tensions to the calculated surface energies. On 46 pairs, changes were 0.73 J/m² off, against 0.84 for predicting none, but changes of substrate alone were no better than predicting none, and Fe, Co and Ni on silica came out about 1 J/m² too low. So the least change is supported only for a change of metal. A single contact angle, fitted to all pairs, does better, at 0.60. Pairs that reacted in the laboratory were left out, though some are allowed here, such as Ti on MgO. The angle was not scored, and the height and the barrier are unchecked. Three pairs that were found later, on Y₂O₃ and BaTiO₃, were missed by 0.4 to 0.6 J/m², and leave those figures nearly as they are. Only 16 of the listed crystals were compared, so the rest are unchecked, as are films of Sb, Bi and compounds.", "properties": {"work of adhesion": {"bar": "missed, with an error in a change of 0.73 J/m² where at most 0.45 was allowed, and 73% of signs right where 80% were needed", "least_change_taken_as_resolved": "0.8 J/m²"}}, "failed": {"a work of adhesion's change between two substrates": "an error in a change of 0.68 J/m², against a bar of 0.45 and 0.60 for predicting no change"}}, "work_of_adhesion_J_per_m2": 0.69, "work_to_part_J_per_m2": 0.69, "work_to_part_before_sides_relax_J_per_m2": 0.8, "work_to_part_by_PET_MAD_J_per_m2": 0.35, "given_back_as_sides_relax_J_per_m2": {"film": 0.05, "ceramic": 0.06}, "contact_angle_degrees": 141, "metal_surface_energy_J_per_m2": 3.08, "ceramic_surface_energy_mean_of_both_faces_J_per_m2": 0.29, "first_layer_above_highest_ceramic_atom_angstrom": 2.55, "first_layer_to_nearest_ceramic_atom": {"Rh–Cl": {"least_angstrom": 2.59, "mean_angstrom": 3.01, "film_atoms": 9, "film_atoms_near_the_least": 4, "near_means_within_angstrom": 0.35}, "Rh–Li": {"least_angstrom": 2.75, "mean_angstrom": 2.94, "film_atoms": 9, "film_atoms_near_the_least": 9, "near_means_within_angstrom": 0.35}}, "in_the_top_angstrom_of_a_cell_of_the_bare_face": "1 Cl and 1 Li", "area_angstrom2": 64.5, "film_principal_strains": [-0.0005, -0.0005], "angle_as_laid_between_film_shortest_in_plane_bond_and_face_shortest_repeat_degrees": 26.6, "k_mesh": [3, 3, 1], "electron_barrier_with_HSE06_edges_eV": 3.79, "ceramic_HSE06_gap_on_its_mesh_eV": 7.91, "barrier_range_over_the_middle_atoms_eV": 0.2, "barrier_definition": "The bulk's HSE06 conduction edge, lined up on the electrostatic potential at the slab's middle atoms, less the slab's r²SCAN+rVV10 Fermi level. The range is the span of those atoms' line-ups. That span is between single sites of a thin, relaxed slab, and isn't the mean's error. In 173 test designs the innermost atoms alone moved the mean by at most about 0.25 eV.", "bulk_HSE06_and_r2SCAN_edges_seconds_on_16_CPUs": 10, "crystals": ["LiCl is indexed in Fm-3m, with a = 5.080 Å, as DFT relaxed it. It started from the Crystallography Open Database's entry 1010326, which PET-MAD relaxed first."], "structure_relaxed_by_PET_MAD": {"cell_angstrom": [[3.592, 7.184, 0.0], [-7.184, 3.592, 0.0], [0.0, 0.0, 27.034]], "elements": ["Cl", "Cl", "Cl", "Cl", "Cl", "Li", "Li", "Li", "Li", "Li", "Cl", "Cl", "Cl", "Cl", "Cl", "Li", "Li", "Li", "Li", "Li", "Cl", "Cl", "Cl", "Cl", "Cl", "Li", "Li", "Li", "Li", "Li", "Cl", "Cl", "Cl", "Cl", "Cl", "Li", "Li", "Li", "Li", "Li", "Rh", "Rh", "Rh", "Rh", "Rh", "Rh", "Rh", "Rh", "Rh", "Rh", "Rh", "Rh", "Rh", "Rh", "Rh", "Rh", "Rh", "Rh", "Rh", "Rh", "Rh", "Rh", "Rh", "Rh", "Rh", "Rh", "Rh", "Rh", "Rh", "Rh", "Rh", "Rh", "Rh", "Rh", "Rh", "Rh"], "positions_angstrom": [[-1.797, 5.385, 5.5], [-1.797, 8.977, 5.5], [-5.389, 5.385, 5.5], [1.795, 5.385, 5.5], [-1.797, 1.793, 5.5], [-3.594, 3.589, 5.667], [-3.594, 7.181, 5.667], [3.59, 7.181, 5.667], [-0.002, 3.589, 5.667], [-0.002, 7.181, 5.667], [-3.592, 3.592, 8.105], [-3.592, 7.184, 8.105], [0.0, 0.0, 8.105], [-0.0, 3.592, 8.105], [-0.0, 7.184, 8.105], [-1.796, 5.388, 8.105], [-1.796, 8.98, 8.105], [-5.388, 5.388, 8.105], [1.796, 5.388, 8.105], [-1.796, 1.796, 8.105], [-1.769, 5.402, 10.74], [-1.816, 8.979, 10.739], [-5.394, 5.419, 10.74], [1.799, 5.395, 10.743], [-1.786, 1.78, 10.74], [-3.597, 3.603, 10.623], [-3.579, 7.192, 10.583], [0.004, 0.024, 10.583], [0.0, 3.587, 10.578], [-0.015, 7.195, 10.58], [-3.586, 3.604, 13.132], [-3.544, 7.267, 13.396], [3.531, 7.236, 13.389], [0.075, 3.57, 13.399], [-0.025, 7.128, 13.385], [-1.864, 5.409, 13.317], [-1.707, 8.989, 13.326], [-5.39, 5.316, 13.339], [1.807, 5.393, 13.201], [-1.789, 1.878, 13.31], [-6.566, 12.645, 15.938], [-4.194, 11.435, 15.835], [-8.938, 13.834, 15.935], [-7.759, 10.206, 15.833], [-5.362, 9.039, 15.98], [-10.15, 11.462, 15.836], [-5.378, 15.016, 15.938], [-2.937, 13.826, 15.831], [-7.749, 16.204, 15.935], [-7.16, 14.428, 17.761], [-4.753, 13.198, 17.739], [-2.38, 12.059, 17.741], [-8.385, 12.02, 17.741], [-5.958, 10.847, 17.75], [-3.552, 9.632, 17.749], [-9.524, 9.648, 17.739], [-7.171, 8.444, 17.75], [-4.773, 7.229, 17.748], [-6.561, 12.631, 19.64], [-4.166, 11.434, 19.64], [-8.955, 13.828, 19.64], [-7.758, 10.236, 19.64], [-5.363, 9.039, 19.64], [-10.153, 11.434, 19.64], [-5.363, 15.026, 19.64], [-2.969, 13.828, 19.64], [-7.758, 16.223, 19.64], [-7.159, 14.427, 21.534], [-4.765, 13.23, 21.534], [-2.37, 12.032, 21.534], [-8.357, 12.032, 21.534], [-5.962, 10.835, 21.534], [-3.567, 9.638, 21.534], [-9.554, 9.638, 21.534], [-7.159, 8.44, 21.534], [-4.765, 7.243, 21.534]]}, "structure_relaxed_by_DFT": {"cell_angstrom": [[3.592, 7.184, 0.0], [-7.184, 3.592, 0.0], [0.0, 0.0, 27.034]], "elements": ["Cl", "Cl", "Cl", "Cl", "Cl", "Li", "Li", "Li", "Li", "Li", "Cl", "Cl", "Cl", "Cl", "Cl", "Li", "Li", "Li", "Li", "Li", "Cl", "Cl", "Cl", "Cl", "Cl", "Li", "Li", "Li", "Li", "Li", "Cl", "Cl", "Cl", "Cl", "Cl", "Li", "Li", "Li", "Li", "Li", "Rh", "Rh", "Rh", "Rh", "Rh", "Rh", "Rh", "Rh", "Rh", "Rh", "Rh", "Rh", "Rh", "Rh", "Rh", "Rh", "Rh", "Rh", "Rh", "Rh", "Rh", "Rh", "Rh", "Rh", "Rh", "Rh", "Rh", "Rh", "Rh", "Rh", "Rh", "Rh", "Rh", "Rh", "Rh", "Rh"], "positions_angstrom": [[-1.797, 5.385, 5.5], [-1.797, 8.977, 5.5], [-5.389, 5.385, 5.5], [1.795, 5.385, 5.5], [-1.797, 1.793, 5.5], [-3.594, 3.589, 5.667], [-3.594, 7.181, 5.667], [3.59, 7.181, 5.667], [-0.002, 3.589, 5.667], [-0.002, 7.181, 5.667], [-3.592, 3.592, 8.105], [-3.592, 7.184, 8.105], [0.0, 0.0, 8.105], [0.0, 3.592, 8.105], [0.0, 7.184, 8.105], [-1.796, 5.388, 8.105], [-1.796, 8.98, 8.105], [-5.388, 5.388, 8.105], [1.796, 5.388, 8.105], [-1.796, 1.796, 8.105], [-1.773, 5.397, 10.674], [-1.816, 8.982, 10.674], [-5.389, 5.415, 10.675], [1.8, 5.394, 10.692], [-1.79, 1.78, 10.673], [-3.591, 3.596, 10.64], [-3.574, 7.192, 10.642], [0.001, 0.022, 10.639], [0.006, 3.582, 10.641], [-0.014, 7.186, 10.637], [-3.589, 3.598, 13.071], [-3.539, 7.254, 13.314], [3.536, 7.248, 13.312], [0.063, 3.562, 13.306], [-0.04, 7.136, 13.306], [-1.854, 5.402, 13.274], [-1.725, 8.99, 13.279], [-5.387, 5.334, 13.283], [1.8, 5.394, 13.199], [-1.79, 1.871, 13.271], [-6.552, 12.647, 15.908], [-4.194, 11.425, 15.791], [-8.935, 13.815, 15.905], [-7.755, 10.206, 15.787], [-5.365, 9.033, 15.951], [-10.157, 11.457, 15.794], [-5.386, 15.031, 15.909], [-2.943, 13.828, 15.79], [-7.768, 16.195, 15.906], [-7.161, 14.424, 17.73], [-4.748, 13.199, 17.701], [-2.386, 12.052, 17.702], [-8.382, 12.011, 17.702], [-5.948, 10.843, 17.708], [-3.555, 9.617, 17.708], [-9.529, 9.649, 17.702], [-7.171, 8.452, 17.708], [-4.783, 7.227, 17.707], [-6.561, 12.627, 19.606], [-4.167, 11.43, 19.606], [-8.956, 13.824, 19.606], [-7.759, 10.232, 19.606], [-5.364, 9.035, 19.606], [-10.153, 11.43, 19.606], [-5.364, 15.022, 19.606], [-2.969, 13.824, 19.606], [-7.759, 16.219, 19.606], [-7.16, 14.423, 21.5], [-4.765, 13.226, 21.5], [-2.371, 12.028, 21.5], [-8.357, 12.028, 21.5], [-5.963, 10.831, 21.5], [-3.568, 9.634, 21.5], [-9.555, 9.634, 21.5], [-7.16, 8.436, 21.5], [-4.765, 7.239, 21.5]]}, "notes_on_the_results": {"warnings": ["The ceramic itself would cleave for less than the work of adhesion, at 0.58 J/m²."]}, "run_times": ["search of a film's placings with PET-MAD (76 atoms): 70 s on 16 vCPUs (AMD EPYC).", "r²SCAN+rVV10 relaxation of a slab, 5 runs (36 to 76 atoms): 26 to 491 s each on 16 vCPUs (AMD EPYC, Intel Xeon).", "r²SCAN+rVV10 levels of a slab (76 atoms): 45 s on 16 vCPUs (Intel Xeon)."]}